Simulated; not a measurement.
{"formula": "WO3", "space_group": "P-42_1m", "property": "self-trapping of a carrier as a small polaron", "of": {"carrier": "electron"}, "method": {"name": "r²SCAN supercell at one k-point, searched from several distortions in PBEsol, with the carrier's self-interaction avoided by taking its energy from an orbital of the distorted, neutral cell and its forces from a run with a twentieth of it", "program": "VASP 6.6.1, with our DFT code for the permittivities", "known_error": "In 34 cases in oxides and halides, of which only three were free holes, it agreed with measurement on whether a carrier traps itself."}, "notes": ["A starting distortion around a single atom was calculated for W, and for no other element.", "The values leave out spin–orbit coupling.", "The remaining notes are on the crystal's structure and ground state.", "The gap in r²SCAN is typically 20 to 30% too narrow, by our tests."], "caution": "Some of these results are doubtful; see the notes after them.", "values": {"trapping_energy_eV": 0.0}, "structure": {"cell": {"a": 7.563, "c": 3.901}, "sites": [["W", "4e", 0.2309, 0.7309, 0.0599], ["O", "4e", 0.2437, 0.7437, 0.5093], ["O", "8f", 0.0057, 0.2509, 0.005]], "relaxed_in": "r²SCAN", "starting_structure": "a calculated one from the Materials Project"}, "ground_state": {"method": "r²SCAN", "program": "our DFT code", "energy_above_hull_meV_per_atom": 0, "magnetic_order": "none"}, "notes_on_the_results": {"notes": ["The perfect crystal gains by a distortion that a defect or a carrier set off in another calculation, so it is probably unstable at 0 K, and these numbers are for the undistorted form.", "The supercell has 64 atoms, and its images lie 10.7 Å apart. In that cell, at one mean-value k-point, away from Γ, VASP relaxed two starting distortions with PBEsol, in which none bound the electron, and then the likeliest of them with r²SCAN. In r²SCAN, at that k-point, the undistorted cell's lowest empty orbital is 85% on W and 15% on O, counting only what lies within spheres about the atoms, which would miss much of it if it is s-like.", "No self-trapped electron was found. From the likeliest starting structure it spread too far to count as localised in both functionals, even when the forces that it exerts on the atoms were artificially increased. So the trapping energy is given as 0. A large polaron, wider than the cell, isn't ruled out.", "Another form of this crystal is 4 meV per atom lower, so this one may be unstable to a distortion that this supercell can't hold."]}, "run_times": {"this_property": ["Our DFT code, r²SCAN single point (16 atoms, 54 k-points): 10 s on 4 vCPUs (AMD EPYC).", "Our DFT code, r²SCAN DFPT Γ-point phonons, permittivity and Born charges with their ground state (16 atoms, 72 k-points, further k-points of its own for the field's response): 56 s on 16 vCPUs (AMD EPYC).", "pydefect, finite-size charge corrections, 3 runs: 2 s each on 4 vCPUs (AMD EPYC), summing to 6 s."]}}